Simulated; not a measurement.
{"formula": "VRuB2", "space_group": "Pmc2_1", "property": "electric field gradients and quadrupole couplings", "method": {"name": "r²SCAN", "program": "dft", "known_error": "In our tests on 74 crystals, none a known magnet or with a U, 83 quadrupole couplings lay typically 10% from the measured ones, but small ones can be far off, and in four salts with nearly degenerate d orbitals Fe's Mössbauer splittings were mostly 1.6 to 3 times too large."}, "notes": ["The gradients are for atoms at rest. Vzz is the tensor's principal value of largest size. A coupling is the size of eQVzz/h, for the isotope's tabulated quadrupole moment Q (Stone, IAEA, INDC(NDS)-0833, 2021). A site's number counts its element's sites in the structure's order.", "The gradients are those of the magnetic state, whose order, uneven filling of the orbitals or slight distortion can give a site a gradient or an asymmetry that the structure's symmetry forbids. Where it makes a site's atoms differ, the largest is given. An NQR line leaves out the hyperfine field of that order, which would split it."], "caution": "Some of these results are doubtful; see the notes after them.", "values": {"sites": {"V": {"Vzz_1e21_V_per_m2": 1.65, "asymmetry": 0.66, "isotope": "51V", "quadrupole_coupling_size_MHz": 2.07, "highest_NQR_line_MHz": 0.423}, "Ru": {"Vzz_1e21_V_per_m2": 6.5, "asymmetry": 0.9, "isotope": "101Ru", "quadrupole_coupling_size_MHz": 72.3, "highest_NQR_line_MHz": 19.4}, "B1": {"Vzz_1e21_V_per_m2": 0.1, "asymmetry": 0.96, "Vzz_axis": "at 89° to its shortest bond (to B)", "isotope": "11B", "quadrupole_coupling_size_MHz": 0.1, "highest_NQR_line_MHz": 0.057}, "B2": {"Vzz_1e21_V_per_m2": -0.54, "asymmetry": 0.83, "Vzz_axis": "along a", "isotope": "11B", "quadrupole_coupling_size_MHz": 0.531, "highest_NQR_line_MHz": 0.294}}}, "structure": {"cell": {"a": 2.912, "b": 4.325, "c": 5.932}, "sites": [["V", "2a", 0, 0.1299, 0], ["Ru", "2b", 0.5, 0.3601, 0.3598], ["B", "2a", 0, 0.3547, 0.6518], ["B", "2b", 0.5, 0.143, 0.7141]], "relaxed_in": "r²SCAN", "starting_structure": "a calculated one from the Materials Project"}, "ground_state": {"method": "r²SCAN", "program": "dft", "energy_above_hull_meV_per_atom": 112, "magnetic_order": "antiferromagnetic", "kind_of_order_is_decided_in_this_method": false}, "notes_on_the_results": {"notes": ["By Löwdin's projections, B1's p orbital along the axis of Vzz holds 0.92 electrons, and the two across it 0.88 each on average; B2's p orbital along the axis of Vzz holds 0.88 electrons, and the two across it 0.91 each on average. These counts move charge from anions to cations, so they compare only between sites with like neighbours, and to about 0.03 electron. In our tests an imbalance of under 0.2 electron followed the gradient poorly.", "At V and Ru, a coarser mesh of k-points may change the gradient by up to a quarter, or by 0.04 × 10²¹ V/m² where it is small.", "Where the asymmetry is near 1, Vzz's sign and axis say little.", "The remaining notes are on the crystal's structure and ground state.", "The magnetic order is undecided, since the lowest states are too close to rank with confidence. DFT often gives a metal weak moments that the real one lacks, so this one's may not be real."]}, "run_times": {"this_property": ["r²SCAN single point with electric field gradients, 2 runs (16 atoms, spin-polarised): 76 s (588 k-points) and 3.0 min (1,232 k-points) on 16 vCPUs.", "r²SCAN single point (16 atoms, 576 k-points, spin-polarised): 1.7 min on 16 vCPUs (AMD EPYC).", "Together these used 96 vCPU-minutes."]}}